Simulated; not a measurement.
{"formula": "Ni8Sn2Ge", "space_group": "Immm", "property": "Bader charges", "method": {"name": "r²SCAN, with Bader's analysis of the density", "program": "our DFT code", "known_error": "In our tests on over 100 crystals, our DFT code's and VASP's mean charges of an element differed by 0.01 e in the median, and by about 0.3 e at most, in perchlorates, where our DFT code's match a calculation with all the electrons."}, "notes": ["Sites are numbered by element in the order of the structure's list, and are given only where an element's atoms differ by 0.05 e or more.", "A Bader charge is not an oxidation state: in a salt it's usually smaller, and in an alloy it also counts how the atoms share the space.", "Our own script averages the atoms' charges, and gives any maximum of the density on a bond between two like atoms of a non-metal or metalloid to those atoms.", "Electrons between the atoms, as in an electride, count as an atom's unless the density has a maximum there.", "The values leave out spin–orbit coupling."], "structure": {"cell": {"a": 4.195, "b": 5.388, "c": 12.515}, "sites": [["Ni", "4g", 0, 0.2371, 0], ["Ni", "4i", 0, 0, 0.1763], ["Ni", "8l", 0, 0.2501, 0.3538], ["Sn", "4j", 0.5, 0, 0.324], ["Ge", "2b", 0, 0.5, 0.5]], "relaxed_in": "r²SCAN", "starting_structure": "a calculated one from the Alexandria database"}, "values": {"mean_charges_e": {"Ni": -0.13, "Sn": 0.46, "Ge": 0.15}, "charges_of_unlike_sites_e": {"Ni1": -0.07, "Ni2": -0.08, "Ni3": -0.19}, "mean_basin_volumes_Å3": {"Ni": 12.1, "Sn": 15.7, "Ge": 13.1}}, "ground_state": {"method": "r²SCAN", "program": "our DFT code", "energy_above_hull_meV_per_atom": 94, "magnetic_order": "none"}, "run_times": {"this_property": ["Our DFT code, r²SCAN single point with Bader charges (11 atoms, 576 k-points): 66 s on 4 vCPUs (Intel Xeon)."]}}